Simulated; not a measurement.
{"material": "amorphous As₂₉Ge₁₀In₉Se₅₂", "nominal_atomic_percent": {"As": 29.0, "Ge": 10.0, "In": 9.0, "Se": 52.0}, "how_its_cells_were_made": "A learned potential (a NEP) cooled 6 melts of about 100 atoms (starting temperature 1200 K) at 0.7 K/ps, under 0.3 GPa, and another, PET-MAD, annealed them. VASP, in r²SCAN+rVV10 without spin, then relaxed each glass's atoms and volume at 0 K. The melts were cooled under a load, which was chosen to bring six trial glasses near their measured densities. So fast a quench leaves more disorder than a real glass has, and the composition may really crystallise or unmix.", "cell": "Number 6 of 6. One cell's values scatter about the glass's.", "atoms_in_the_cell": {"As": 29, "Ge": 10, "In": 9, "Se": 52}, "structure": {"method": "A learned potential's quench, last relaxed in r²SCAN+rVV10 by our DFT code.", "cubic_cell_side_angstrom": 14.015, "positions_angstrom": {"As": [[13.38, 2.32, 11.96], [0.84, 2.9, 13.91], [11.88, 4.18, 12.75], [10.23, 7.91, 6.71], [6.57, 1.75, 4.48], [13.08, 2.46, 8.29], [4.32, 8.49, 9.87], [3.24, 4.61, 1.24], [0.53, 13.35, 0.57], [6.65, 11.15, 13.35], [4.56, 12.8, 8.6], [8.93, 4.19, 4.59], [7.32, 12.0, 1.71], [12.54, 3.13, 5.2], [1.22, 8.18, 13.28], [4.33, 4.32, 12.97], [10.63, 4.63, 6.34], [5.22, 6.54, 8.54], [11.87, 1.13, 6.46], [11.44, 11.76, 7.31], [13.59, 5.01, 0.34], [0.26, 6.2, 12.24], [8.49, 12.09, 9.88], [4.7, 3.38, 4.57], [9.61, 10.4, 8.3], [0.54, 0.4, 8.61], [1.96, 7.63, 9.88], [11.32, 9.56, 9.91], [13.08, 9.11, 0.13]], "Ge": [[8.39, 1.94, 10.07], [5.71, 1.38, 11.44], [11.08, 12.42, 1.62], [5.42, 4.38, 2.41], [6.98, 7.54, 12.25], [1.46, 7.33, 3.0], [9.96, 10.4, 4.36], [11.18, 3.18, 2.13], [4.06, 9.77, 6.25], [1.94, 4.4, 12.3]], "In": [[6.68, 11.94, 5.49], [9.79, 9.52, 12.32], [3.79, 11.85, 2.82], [2.44, 6.41, 6.48], [2.99, 11.55, 11.8], [9.56, 6.08, 9.93], [0.08, 10.93, 3.6], [8.28, 5.09, 1.08], [2.83, 0.66, 5.61]], "Se": [[9.69, 12.08, 11.99], [13.86, 13.78, 6.35], [9.35, 0.09, 8.83], [7.67, 2.99, 6.27], [9.05, 13.64, 1.22], [3.98, 1.89, 12.96], [9.16, 12.52, 5.03], [7.63, 8.99, 0.06], [4.38, 10.58, 13.84], [3.06, 2.0, 3.44], [6.91, 2.91, 1.28], [0.41, 3.55, 6.61], [2.7, 1.29, 8.13], [8.16, 5.51, 12.41], [5.01, 7.35, 6.24], [12.49, 13.08, 3.39], [1.0, 3.27, 10.41], [3.41, 4.96, 8.45], [9.82, 2.1, 3.74], [6.5, 6.48, 2.36], [11.33, 7.69, 13.32], [10.17, 3.45, 9.87], [3.24, 7.03, 1.41], [8.64, 8.55, 4.91], [10.93, 2.28, 13.98], [1.51, 5.37, 4.29], [8.66, 6.14, 7.36], [1.55, 11.23, 1.34], [5.54, 13.61, 2.0], [12.44, 12.58, 13.67], [4.65, 7.28, 11.95], [10.4, 10.15, 2.03], [13.0, 10.99, 8.98], [7.9, 1.38, 12.33], [2.31, 12.23, 5.0], [11.81, 6.51, 5.5], [0.99, 9.51, 11.23], [13.39, 2.81, 2.95], [12.05, 10.06, 5.58], [13.26, 8.25, 2.42], [5.59, 0.25, 6.08], [6.15, 2.56, 9.42], [8.06, 8.5, 10.36], [2.7, 11.49, 9.15], [1.34, 13.47, 12.34], [5.45, 10.15, 4.02], [10.62, 5.47, 2.1], [6.06, 10.87, 7.81], [5.35, 13.03, 10.93], [11.84, 7.29, 9.29], [1.94, 9.11, 4.44], [1.29, 8.38, 7.73]]}}, "density": {"method": "The volume that VASP's r²SCAN+rVV10 gave after the learned potential's quench.", "known_error": "It was about 4% under the measured density in 32 chalcogenide glasses and films.", "g_per_cm3": 4.85}, "thermal_conductivity": {"method": "Calculated by the harmonic theory of Allen and Feldman, in r²SCAN+rVV10 without spin, by our plane-wave PAW DFT code. That relaxed the cell's atoms again at its volume, to 0.003 eV/Å, and found its force constants by perturbation theory, at 300 eV and Γ. They were interpolated to 4×4×4 wavevectors, with the long-ranged forces of the Born charges. A mode's diffusivity sums its couplings to the others by the heat flux, and we gave that sum's delta function a Gaussian's standard deviation of 0.4 meV, which is four spacings of the lower half of the modes. The modes have Bose–Einstein statistics, and the structure is frozen at every temperature. Anharmonicity, the long free paths of sound waves, any electrons' heat and a film's interfaces are left out.", "known_error": "It usually reads low, and it failed its check on changes. For about 35 chalcogenide glasses and films at room temperature, it gave a median of about 0.75 of the measured value, and 0.6 to 1.15 for eight in ten. Most bulk selenides read about 0.7, as did Ge₂Sb₂Te₅, the best-measured film, while one laboratory's films and two Te-rich glasses mostly read high. It followed the changes among bulk Ge–Ga–Se glasses, but among like tellurides it did worse than assuming none. Other temperatures are unchecked, and many such glasses soften or crystallise below 600 K.", "at_300_k_w_per_m_k": 0.173, "along_x_y_and_z_at_300_k_w_per_m_k": [0.173, 0.171, 0.175], "by_temperature_w_per_m_k": {"100 K": 0.155, "150 K": 0.165, "200 K": 0.17, "250 K": 0.172, "300 K": 0.173, "400 K": 0.174, "500 K": 0.175, "600 K": 0.175}}, "dielectric_response": {"method": "Perturbation theory in r²SCAN+rVV10 by our DFT code, on one shifted k-point, with the ions' part from the harmonic modes at Γ. One soft mode can dominate that part in a cell.", "known_error": "These weren't checked against measurements, and defect levels in a quenched cell's gap can inflate them. In 99 chalcogenide cells the electronic constant was a median 6% above that of a method in VASP, and the static one 9%.", "electronic_dielectric_constant": 9.2, "static_dielectric_constant": 15.7, "mean_born_charges_e": {"As": 1.01, "Ge": 2.56, "In": 3.13, "Se": -1.6}}, "run_times": ["r²SCAN+rVV10 relaxation, perturbation theory with a field and Allen–Feldman sums in our DFT code (100 atoms): 927 s on 16 vCPUs (AMD EPYC)."]}